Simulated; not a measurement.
{"formula": "Fe3F8·2H2O", "space_group": "P-1", "property": "lattice thermal conductivity", "of": {"temperature_K": 600}, "method": {"name": "the phonons' Boltzmann equation with three-phonon, four-phonon and isotope scattering but none by spins, and wave-like tunnelling between branches, on forces from r²SCAN+U", "program": "The DFT code, phono3py 4.13 and FourPhonon 1.3, with our own scripts for the force constants", "known_error": "In our tests near 300 K, some in PBEsol, crystals that were too anharmonic for this method or had imaginary modes came out at 0.3 to 4 times the measured value."}, "notes": ["The forces are those of the ferrimagnetic state that was calculated, at 0 K. Heat that the spins carry is left out, and so is their scattering of phonons. That scattering would lower the lattice's part, above all where the spins are disordered. In our test at 300 K, MnF₂, MnO and MnTe, and NiO and Fe₂O₃ with a U, came out at 0.7 to 1.4 times their measured conductivities, but Cr₂O₃ at 3.4 times.", "An element's sites are numbered in the order in which the structure lists them.", "Wavevectors q are in the reciprocal axes of the conventional cell.", "The remaining notes are on the crystal's structure and ground state.", "The crystal's structure is within 0.1 Å of space group C2/m.", "In our tests on five chlorides and bromides, the gap in r²SCAN with a U was up to 1.5 eV too narrow. We have tested no fluoride, whose gap may be several eV too narrow.", "r²SCAN+U can choose the wrong magnetic order, or give one to a crystal that really has none.", "With a U, an order of the d orbitals can distort a crystal far more than it really does."], "caution": "Some of these results are doubtful; see the notes after them.", "structure": {"cell": {"a": 5.297, "b": 5.3, "c": 7.389, "alpha": 71.39, "beta": 71.06, "gamma": 89.12}, "sites": [["Fe", "1a", 0, 0, 0], ["Fe", "1e", 0.5, 0.5, 0], ["Fe", "1f", 0.5, 0, 0.5], ["O", "2i", 0.2507, 0.7531, 0.4428], ["H", "2i", 0.1084, 0.8192, 0.3895], ["H", "2i", 0.3149, 0.6068, 0.3929], ["F", "2i", 0.1636, 0.0643, 0.7126], ["F", "2i", 0.1728, 0.6738, 0.0612], ["F", "2i", 0.3035, 0.1938, 0.0023], ["F", "2i", 0.4347, 0.3437, 0.2873]], "relaxed_in": "r²SCAN+U (U = 2.5 eV on Fe)", "starting_structure": "a measured one from the Crystallography Open Database"}, "values": {"conductivity_W_per_m_K": null}, "ground_state": {"method": "r²SCAN+U", "program": "dft", "energy_above_hull_meV_per_atom": 0, "magnetic_order": "ferrimagnetic", "kind_of_order_is_decided_in_this_method": false}, "notes_on_the_results": {"notes": ["Those differ slightly, which adds to the error of any difference between the runs, and can by itself fail a check.", "The conductivity isn't settled, since in displacements as large as thermal motion's at 600 K the cubic forces are 31.7% of the harmonic ones, and we trust force constants of the lattice at rest only up to 30%. The fitted force constants give no imaginary phonon.", "Its phonons' widths are on average 44.5% of their frequencies, counting none as over 100%, where we trust this perturbation theory only up to 8%. Without four-phonon scattering, whose calculated rates are unsure once they are so high, the mean width would be 8.3%. The solution itself came to 1.93 W/(m K), as a mean over directions. That and the figures below may be far off, and count as no values. In our tests, crystals that were too anharmonic mostly came out at 0.4 to 0.9 times their measured conductivities, but CuI at 4 times. The force constants were fitted to the forces in 142 randomly displaced supercells, with Born charges found by perturbation theory with PBEsol+U, on the crystal as relaxed in that, with a U of 3.5 eV on Fe.", "By direction, the solution came to 2.29 W/(m K) along a, 2.22 along b and 1.71 along c, and its principal values are 0.96, 1.95 and 2.87. The lowest lies 33° from the normal to a and b.", "The heat capacity is 3.22 MJ/(m³ K). In displacements as large as classical thermal motion's, the cubic forces are 32% of the harmonic ones. The strongest bonds set that figure, which says little of a loosely held atom. Over all the modes, most of which carry little heat, the phonons' widths are on average 44.5% of their frequencies, and would be 8.3% without four-phonon scattering. Four-phonon collisions make 56% of the scattering of those that carry the heat.", "Half of the heat is carried by phonons below 56 cm⁻¹, and nine tenths below 256, in a spectrum that reaches 3672 and whose widest gap runs from 1677 to 3582. Half is carried by free paths of over 1.9 nm, in modes that hold 0.67% of the heat capacity. Half is carried by phonons that are faster than 2.8 km/s, and half by those that live longer than 0.79 ps. These medians follow whichever modes still carry the heat, so more scattering can raise them. Those figures are of the mean over directions. In the worst one, half of the heat is carried by modes that hold 0.42% of the heat capacity, and the carriers' velocities have a median component that way of 1.9 km/s, and their lifetimes a median of 0.96 ps. In the best, those are 0.46%, 2.1 km/s and 0.62 ps.", "By frequency, in steps of 50 cm⁻¹ from zero, the shares of the heat are 41, 30, 7, 6, 6, 5 and 3%, with 4% above 350. By branch, counted from the lowest at each wavevector, the first 6 carry 18, 30, 17, 4, 3 and 2%, and the other 45 together 25%.", "These are the 8 modes with the largest shares of the heat on this mesh of 405 wavevectors, each with its number of equivalent wavevectors, its frequency, speed and lifetime, and their joint share: branch 2 at q = (1/9, 0, 0), ×2, 30 cm⁻¹, 4.4 km/s, 3.9 ps, 3.3%; branch 3 at q = (0, 1/9, 0), ×2, 38 cm⁻¹, 5.7 km/s, 2.3 ps, 3.2%; branch 2 at q = (0, 1/9, 0), ×2, 29 cm⁻¹, 4.3 km/s, 3.9 ps, 3.2%; branch 3 at q = (1/9, 0, 0), ×2, 38 cm⁻¹, 5.7 km/s, 2.1 ps, 2.9%; branch 2 at q = (1/9, 0, 1/5), ×2, 37 cm⁻¹, 4.0 km/s, 3.1 ps, 2.7%; branch 2 at q = (0, 1/9, 1/5), ×2, 36 cm⁻¹, 3.6 km/s, 3.1 ps, 2.2%; branch 2 at q = (1/9, 1/9, 0), ×2, 34 cm⁻¹, 3.6 km/s, 3.7 ps, 1.8%; branch 3 at q = (0, 0, 1/5), ×2, 55 cm⁻¹, 4.8 km/s, 1.4 ps, 1.8%. The modes nearest Γ also stand for the longer waves that the mesh misses, so their shares, and those of the lowest frequencies, depend on the mesh. The four-phonon rates are sampled at random, so the lifetime and share of a mode that is scattered mostly that way can be far off.", "It would be the same with one isotope of each element, and the same by relaxation times, which treat every collision as resisting the flow. Tunnelling between modes gives 79% of it, or 1.5 W/(m K), which is left out of the shares of the heat above. Our own correction for the longest sound waves, which phono3py's mesh samples poorly, gives 3% of the conductivity. In grains of 100 nm, whose walls scatter every phonon, it is 1.91 W/(m K), or 99% as much. That includes 1.5 W/(m K) of tunnelling, which was calculated again with the walls' scattering added to the modes' widths. Of the heat in those grains, tunnelling aside, half is carried below 58 cm⁻¹ and nine tenths below 263, and the lowest three branches carry 63%. With tunnelling, the conductivity within such a grain is 2.26 W/(m K) along a, 2.20 along b and 1.69 along c. Tunnelling isn't calculated again for the mean value with one isotope of each element, but is held at 1.5 W/(m K). No value is given without four-phonon scattering, since it came out over three times as high or unphysical, as can happen where a mode has almost no three-phonon decay on the mesh.", "By the fitted force constants, the lowest optical mode at Γ is 70 cm⁻¹, with 91% of its kinetic energy on F (40% on F3 and 26% on F1); and the lowest mode of the waves that double the cell, at q = (0, 0, 1/2), is 41 cm⁻¹, moving the atoms mostly along a, with 50% of its kinetic energy on F (17% on F2 and 16% on F3) and 47% on Fe (24% on Fe2 and 22% on Fe1). A mode can be low because its atoms are heavy, so these shares needn't show which atom is held most loosely.", "At 600 K its phonons are strongly damped. Heat then also shifts their frequencies, which is left out, and can change the value by a third or more. The widths and the four-phonon share may be too high, and the conductivity too low, since the crystal has stiff bonds, with phonons up to 3672 cm⁻¹, and where such bonds swing, as in a molecular ion, this method can overstate four-phonon scattering. Hydrogen's zero-point motion is large, and its effect on the force constants is left out. In our test, r²SCAN gave LiH 1.5 times its measured conductivity, and NaH 3 times a pressed pellet's.", "A separate calculation of its harmonic spectrum, by frozen waves, found no imaginary mode at its own wavevectors.", "The remaining notes are on the crystal's structure and ground state.", "The crystal's relaxation began in space group C2/m with 17 atoms in the primitive cell, and didn't keep that symmetry.", "The magnetic order is undecided, since the lowest states are too close to rank with confidence."]}, "run_times": {"this_property": ["Drawing of randomly displaced supercells: 3 s on 4 vCPUs (AMD EPYC).", "r²SCAN+U single point, 143 runs (spin-polarised): from 24 s (85 atoms, 6 k-points) to 4.4 min (68 atoms, 18 k-points) on 16 vCPUs (AMD EPYC), summing to 2.1 h.", "r²SCAN+U single point, with its SCF unconverged (85 atoms, 9 k-points, spin-polarised): 8.3 min on 16 vCPUs (AMD EPYC).", "r²SCAN+U single point, 3 runs (spin-polarised): from 16 min (68 atoms, 12 k-points) to 26 min (68 atoms, 18 k-points) on 16 vCPUs (AMD EPYC), summing to 63 min.", "PBEsol+U single point, 4 runs (17 atoms, spin-polarised): from 9 s (36 k-points, light settings) to 17 s (54 k-points) on 4 vCPUs (AMD EPYC), summing to 55 s.", "PBEsol+U single point, 2 runs (17 atoms, spin-polarised): 22 s (245 k-points) and 25 s (288 k-points) on 16 vCPUs (AMD EPYC).", "PBEsol+U search for the lowest filling of the orbitals, 2 runs (17 atoms, 18 k-points, spin-polarised, light settings): 13 to 20 s each on 4 vCPUs (AMD EPYC).", "PBEsol+U relaxation (17 atoms, 120 k-points, spin-polarised, 7 steps): 26 s on 16 vCPUs (AMD EPYC).", "PBEsol+U single point with band energies, 2 runs (17 atoms, 245 k-points, spin-polarised): 20 s (bands at 89 k-points) and 22 s (bands at 368 k-points) on 16 vCPUs (AMD EPYC).", "PBEsol+U DFPT permittivity and Born charges with their ground state (17 atoms, 245 k-points, further k-points of its own for the field's response, spin-polarised): 6.2 min on 16 vCPUs (AMD EPYC).", "phono3py and FourPhonon, phonon Boltzmann transport with three-phonon scattering and randomly sampled four-phonon processes, after a fit of force constants to given forces (17 atoms, 405 three-phonon q-points): 13 min on 16 vCPUs (AMD EPYC).", "Together these used 59 vCPU-hours."]}}